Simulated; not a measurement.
{"material": "amorphous Ti₀.₉Sm₀.₁O₁.₉₅ on Si", "family": "amorphous insulators on silicon, germanium and other cubic channels", "design": {"channel": "Si", "host": "Ti", "guest": "Sm", "share": 0.1, "nitrogen": 0}, "what": "one periodic stack of amorphous Ti₀.₉Sm₀.₁O₁.₉₅ and Si(001), with two interfaces", "formula": "Sm4Ti35O92Si88", "method": "A stack is periodic, with two abrupt interfaces on Si(001), and has no native oxide, interlayer, hydrogen or fixed charge. The insulator has just enough extra anions to take the electrons of the faces' cut bonds. The insulator was melted and quenched between the faces by the learned potential PET-MAD, with every mass set to 25 u, under restraints that keep the channel whole, its back bonds free of anions, the anions apart and the film unpolarised. Then r²SCAN relaxed it for up to about eight steps at one k-point, with the channel's inner planes held, and lined up the two sides by the potentials at their atoms. The insulator's edges are medians over 6 cells of the glass alone, which PET-MAD quenched and r²SCAN relaxed. They are from PBE0 with 1/ε∞ of exact exchange, in one snapshot of PET-MAD's zero-point and 300 K vibrations. The channel's edges are HSE06's at r²SCAN's lattice, with the valence edge raised as spin–orbit coupling raises r²SCAN's. The code is our DFT code, but for the channel's lattice and spin–orbit shift and the glass's ε∞, which are VASP's.", "check_against_measurements": {"summary": "This method failed its check, against internal photoemission from one group on 12 channels and photoemission from seven groups on silicon. Between channels, a change in the insulator's conduction edge over the channel's valence edge was 0.68 eV off (root mean square), where 0.5 was allowed and predicting no change gives 0.70. A change of insulator was 0.69 eV off for electrons, against 0.64, and 0.87 for holes, against 0.92. Without silica, both were about twice as far off as predicting no change. Against internal photoemission, the conduction edges of insulators other than silica lay 0.5 eV too low on silicon, on average, and 0.5 eV too high on germanium. Barriers for holes were 0.7 eV too high on average, and Al₂O₃'s and HfO₂'s on silicon 0.9 to 2.3 eV too high. Nine of the alloy channels weren't compared, SiGe among them. The channel's gap, which the barrier for electrons subtracts, is unchecked, as are the density, the permittivity and the bonds.", "properties": {}}, "known_limit": "Where our DFT code holds a lanthanide's 4f shell in the core, it uses pslibrary's PAW files with an added f projector. That projector was set by agreement with VASP, so a repeat in VASP isn't wholly independent.", "caveats": ["The potential feels no long-range field, and it sets where the ions near the interface end up, and so the interface's dipole. Melting eight pairs again in r²SCAN moved their mean barriers by up to 0.7 eV, and the standard errors leave that out.", "A stack has a gap if r²SCAN gives it over 0.3 eV at its one k-point. The others are averaged in, and the mean is unsound if they are the majority.", "The learned potential treated Sm as Y. DFT has Sm with its 4f shell in the core, so the edges leave out any 4f levels.", "By our own rule, a cell is partly crystallised if its cations' strongest Bragg peak is over half a perfect crystal's. Glassy ones have 0.15 to 0.4 of it, and some lie between.", "The hybrid's gaps of these glasses can miss those of real films by about 2 eV either way. Silica's is 9.9 eV against a measured 8.9 (Afanas'ev and Stesmans, 2000)."], "against_photoemission": "This very pair wasn't compared. In the check's TiO₂ on Si, the barrier for holes is 1.13 eV above one group's measured value. This design may miss by another amount.", "this_stack": {"electron_barrier_ev": 0.306, "hole_barrier_ev": 3.326, "r2scan_gap_at_one_k_point_ev": 0.345}, "mean_of_all_stacks": {"electron_barrier_ev": 0.217, "hole_barrier_ev": 3.417, "percent_with_a_gap": 50.0}, "partly_crystallised": false, "strongest_bragg_peak_of_the_cations": 0.195, "mean_atom_of_the_channel_faces": {"bonds_to_insulator_anions": 2.0, "bonds_to_insulator_cations": 0.0, "bonds_along_the_face": 0.0, "share_with_under_four_bonds": 0.0}, "largest_force_left_ev_angstrom": 0.086, "quench_ps": 14.1, "structure_from_learned_potential": {"lattice_angstrom": [[10.88, 0.0, 0.0], [0.0, 10.88, 0.0], [0.0, 0.0, 30.801]], "sites_fractional": [["Si", 0.0101, 0.0246, 0.4361], ["Si", 0.2173, 0.2232, 0.4425], ["Si", 0.9743, 0.4759, 0.4452], ["Si", 0.269, 0.7725, 0.4505], ["Si", 0.4777, 0.9772, 0.439], ["Si", 0.7697, 0.2664, 0.4417], ["Si", 0.5187, 0.5178, 0.4415], ["Si", 0.7278, 0.7192, 0.4461], ["Si", 0.1208, 0.3751, 0.3997], ["Si", 0.3684, 0.1236, 0.3982], ["Si", 0.1245, 0.8701, 0.4008], ["Si", 0.3706, 0.6284, 0.4014], ["Si", 0.6245, 0.3739, 0.3982], ["Si", 0.872, 0.1314, 0.3935], ["Si", 0.6266, 0.8676, 0.3995], ["Si", 0.8723, 0.6206, 0.4], ["Si", 0.0012, 0.2543, 0.3519], ["Si", 0.2463, 0.9959, 0.3539], ["Si", 0.9984, 0.7476, 0.3556], ["Si", 0.2493, 0.5006, 0.3558], ["Si", 0.4974, 0.2487, 0.3546], ["Si", 0.7471, 0.9968, 0.3539], ["Si", 0.4977, 0.7479, 0.3543], ["Si", 0.7496, 0.4985, 0.3536], ["Si", 0.125, 0.125, 0.3091], ["Si", 0.375, 0.375, 0.3091], ["Si", 0.125, 0.625, 0.3091], ["Si", 0.375, 0.875, 0.3091], ["Si", 0.625, 0.125, 0.3091], ["Si", 0.875, 0.375, 0.3091], ["Si", 0.625, 0.625, 0.3091], ["Si", 0.875, 0.875, 0.3091], ["Si", 0.0, 0.0, 0.2649], ["Si", 0.25, 0.25, 0.2649], ["Si", 0.0, 0.5, 0.2649], ["Si", 0.25, 0.75, 0.2649], ["Si", 0.5, 0.0, 0.2649], ["Si", 0.75, 0.25, 0.2649], ["Si", 0.5, 0.5, 0.2649], ["Si", 0.75, 0.75, 0.2649], ["Si", 0.125, 0.375, 0.2208], ["Si", 0.375, 0.125, 0.2208], ["Si", 0.125, 0.875, 0.2208], ["Si", 0.375, 0.625, 0.2208], ["Si", 0.625, 0.375, 0.2208], ["Si", 0.875, 0.125, 0.2208], ["Si", 0.625, 0.875, 0.2208], ["Si", 0.875, 0.625, 0.2208], ["Si", 0.0, 0.25, 0.1766], ["Si", 0.25, 0.0, 0.1766], ["Si", 0.0, 0.75, 0.1766], ["Si", 0.25, 0.5, 0.1766], ["Si", 0.5, 0.25, 0.1766], ["Si", 0.75, 0.0, 0.1766], ["Si", 0.5, 0.75, 0.1766], ["Si", 0.75, 0.5, 0.1766], ["Si", 0.125, 0.125, 0.1325], ["Si", 0.375, 0.375, 0.1325], ["Si", 0.125, 0.625, 0.1325], ["Si", 0.375, 0.875, 0.1325], ["Si", 0.625, 0.125, 0.1325], ["Si", 0.875, 0.375, 0.1325], ["Si", 0.625, 0.625, 0.1325], ["Si", 0.875, 0.875, 0.1325], ["Si", 0.0006, 0.0026, 0.0912], ["Si", 0.2444, 0.2562, 0.0865], ["Si", 0.9989, 0.4998, 0.0884], ["Si", 0.2556, 0.7452, 0.0904], ["Si", 0.501, 0.0024, 0.0871], ["Si", 0.743, 0.2503, 0.0869], ["Si", 0.4969, 0.5026, 0.086], ["Si", 0.7475, 0.7473, 0.0883], ["Si", 0.1243, 0.3892, 0.0399], ["Si", 0.3625, 0.1213, 0.0442], ["Si", 0.1267, 0.8726, 0.0521], ["Si", 0.3713, 0.6291, 0.0405], ["Si", 0.6138, 0.3738, 0.0405], ["Si", 0.8763, 0.121, 0.0465], ["Si", 0.6332, 0.8773, 0.0432], ["Si", 0.8635, 0.6128, 0.0447], ["Si", 0.9789, 0.266, 0.004], ["Si", 0.2564, 0.9687, 0.0023], ["Si", 0.9981, 0.7488, 0.0125], ["Si", 0.2087, 0.5556, 0.9933], ["Si", 0.4664, 0.2582, 0.9997], ["Si", 0.8019, 0.9593, 0.0017], ["Si", 0.4831, 0.7792, 0.001], ["Si", 0.7664, 0.4676, 0.995], ["Ti", 0.3155, 0.0752, 0.79], ["O", 0.9109, 0.8292, 0.6338], ["Ti", 0.629, 0.0815, 0.9292], ["O", 0.5433, 0.7437, 0.9545], ["Ti", 0.5861, 0.016, 0.8446], ["O", 0.5335, 0.9596, 0.907], ["O", 0.3726, 0.8781, 0.992], ["O", 0.6722, 0.1767, 0.5845], ["O", 0.568, 0.394, 0.6867], ["O", 0.0501, 0.9792, 0.664], ["O", 0.0511, 0.26, 0.8119], ["Ti", 0.8061, 0.6808, 0.7299], ["O", 0.1143, 0.1191, 0.4557], ["Ti", 0.9733, 0.6824, 0.6332], ["O", 0.2791, 0.2534, 0.7929], ["O", 0.0159, 0.5227, 0.4933], ["O", 0.1081, 0.4624, 0.5854], ["O", 0.0901, 0.7036, 0.861], ["Ti", 0.2424, 0.3943, 0.6099], ["O", 0.6199, 0.2574, 0.7556], ["O", 0.0987, 0.6616, 0.9851], ["Ti", 0.005, 0.3547, 0.8615], ["O", 0.4482, 0.7281, 0.7088], ["O", 0.2136, 0.9907, 0.584], ["Ti", 0.9577, 0.6188, 0.8316], ["O", 0.3517, 0.4672, 0.5626], ["Sm", 0.429, 0.5217, 0.7207], ["O", 0.3585, 0.3281, 0.9727], ["O", 0.9113, 0.6138, 0.5831], ["O", 0.5347, 0.0319, 0.4829], ["O", 0.4725, 0.4872, 0.7885], ["O", 0.2325, 0.1798, 0.9051], ["O", 0.3012, 0.2466, 0.5844], ["O", 0.784, 0.6663, 0.8552], ["O", 0.6409, 0.4139, 0.8585], ["O", 0.1587, 0.0819, 0.7413], ["O", 0.8456, 0.6163, 0.6723], ["O", 0.9188, 0.9798, 0.4744], ["O", 0.4585, 0.4482, 0.4825], ["Ti", 0.3854, 0.3433, 0.5208], ["O", 0.3678, 0.2811, 0.715], ["O", 0.1153, 0.7634, 0.5998], ["O", 0.9626, 0.9367, 0.5593], ["O", 0.3148, 0.5584, 0.8514], ["Ti", 0.7141, 0.529, 0.8871], ["O", 0.4926, 0.1697, 0.6457], ["O", 0.6873, 0.5627, 0.7263], ["O", 0.0368, 0.974, 0.8776], ["O", 0.9532, 0.1976, 0.8856], ["Ti", 0.3401, 0.0971, 0.6079], ["O", 0.6957, 0.7552, 0.7724], ["O", 0.4749, 0.0104, 0.5879], ["O", 0.5761, 0.6084, 0.647], ["Ti", 0.22, 0.2145, 0.698], ["O", 0.1479, 0.784, 0.7641], ["O", 0.0869, 0.2963, 0.7342], ["O", 0.9053, 0.8523, 0.9898], ["O", 0.7791, 0.0342, 0.639], ["Ti", 0.753, 0.8074, 0.8243], ["O", 0.3195, 0.8355, 0.6445], ["O", 0.1278, 0.3954, 0.8956], ["O", 0.256, 0.5347, 0.9428], ["O", 0.2288, 0.9602, 0.8208], ["Ti", 0.1036, 0.6405, 0.7408], ["Ti", 0.1012, 0.0952, 0.9204], ["Sm", 0.2227, 0.9064, 0.7034], ["Sm", 0.5721, 0.8921, 0.731], ["O", 0.7248, 0.5131, 0.9473], ["O", 0.6305, 0.0843, 0.7032], ["O", 0.9382, 0.6158, 0.7627], ["Ti", 0.2857, 0.3391, 0.9169], ["O", 0.8841, 0.1056, 0.7219], ["O", 0.2341, 0.742, 0.5], ["Ti", 0.5297, 0.2405, 0.7023], ["O", 0.6539, 0.0047, 0.7858], ["O", 0.9989, 0.0088, 0.7989], ["O", 0.6535, 0.1457, 0.8768], ["O", 0.5709, 0.8922, 0.6565], ["O", 0.1803, 0.9887, 0.9577], ["O", 0.5541, 0.1813, 0.9671], ["O", 0.376, 0.8778, 0.456], ["O", 0.7228, 0.2052, 0.487], ["Ti", 0.6065, 0.0553, 0.6281], ["Ti", 0.5009, 0.7773, 0.8974], ["O", 0.3853, 0.9841, 0.746], ["O", 0.8909, 0.4822, 0.87], ["Ti", 0.8439, 0.9048, 0.5189], ["Ti", 0.6224, 0.1184, 0.5224], ["Ti", 0.4716, 0.5343, 0.5996], ["O", 0.7892, 0.7625, 0.4916], ["O", 0.4972, 0.2324, 0.53], ["Ti", 0.7302, 0.3351, 0.5887], ["O", 0.8713, 0.3697, 0.4554], ["O", 0.275, 0.0839, 0.6646], ["Ti", 0.9755, 0.4914, 0.5508], ["O", 0.2233, 0.5146, 0.747], ["O", 0.8645, 0.3694, 0.5553], ["O", 0.0869, 0.683, 0.6853], ["O", 0.3362, 0.7643, 0.8979], ["O", 0.4041, 0.355, 0.8798], ["O", 0.3564, 0.4913, 0.6438], ["O", 0.6034, 0.4432, 0.5815], ["Ti", 0.0611, 0.922, 0.6046], ["O", 0.5825, 0.8347, 0.8444], ["O", 0.8415, 0.1724, 0.7999], ["O", 0.7988, 0.8489, 0.71], ["Ti", 0.0854, 0.88, 0.8279], ["Ti", 0.2322, 0.6342, 0.8896], ["Ti", 0.8766, 0.967, 0.6766], ["Ti", 0.467, 0.765, 0.6492], ["Ti", 0.4793, 0.4788, 0.8446], ["O", 0.2609, 0.2797, 0.4886], ["Ti", 0.9021, 0.0749, 0.8462], ["O", 0.0411, 0.1889, 0.9654], ["O", 0.765, 0.0178, 0.9553], ["O", 0.4452, 0.6986, 0.5883], ["Ti", 0.699, 0.51, 0.6692], ["O", 0.6209, 0.6181, 0.4587], ["O", 0.9278, 0.7913, 0.8147], ["Sm", 0.2889, 0.8047, 0.5639], ["O", 0.0664, 0.4877, 0.8169], ["O", 0.4442, 0.0805, 0.8275], ["O", 0.5529, 0.615, 0.8802], ["O", 0.776, 0.3766, 0.6428], ["Ti", 0.0058, 0.1533, 0.762], ["O", 0.7835, 0.9598, 0.8551], ["O", 0.8724, 0.3622, 0.9874], ["O", 0.1705, 0.3125, 0.6552], ["Ti", 0.7238, 0.134, 0.7551], ["O", 0.7124, 0.978, 0.5395], ["Ti", 0.1673, 0.3691, 0.7812]]}, "structure_after_r2scan": {"lattice_angstrom": [[10.88, 0.0, 0.0], [0.0, 10.88, 0.0], [0.0, 0.0, 30.801]], "sites_fractional": [["Si", 0.0073, 0.0268, 0.4365], ["Si", 0.2154, 0.2242, 0.4405], ["Si", 0.9777, 0.475, 0.4426], ["Si", 0.2699, 0.7733, 0.4468], ["Si", 0.4798, 0.9736, 0.4377], ["Si", 0.7718, 0.2681, 0.4384], ["Si", 0.5223, 0.5248, 0.437], ["Si", 0.729, 0.7251, 0.4432], ["Si", 0.1223, 0.3752, 0.3976], ["Si", 0.3702, 0.1241, 0.3991], ["Si", 0.1227, 0.8729, 0.401], ["Si", 0.3714, 0.6317, 0.3987], ["Si", 0.6249, 0.3749, 0.3968], ["Si", 0.8725, 0.1304, 0.3922], ["Si", 0.626, 0.8683, 0.3971], ["Si", 0.8757, 0.6237, 0.3999], ["Si", 0.0015, 0.2539, 0.3509], ["Si", 0.2469, 0.9973, 0.3541], ["Si", 0.9999, 0.7493, 0.3549], ["Si", 0.2503, 0.5011, 0.3544], ["Si", 0.4974, 0.2483, 0.3541], ["Si", 0.7472, 0.9975, 0.3527], ["Si", 0.4987, 0.7486, 0.3523], ["Si", 0.7518, 0.5003, 0.3532], ["Si", 0.125, 0.125, 0.3091], ["Si", 0.375, 0.375, 0.3091], ["Si", 0.125, 0.625, 0.3091], ["Si", 0.375, 0.875, 0.3091], ["Si", 0.625, 0.125, 0.3091], ["Si", 0.875, 0.375, 0.3091], ["Si", 0.625, 0.625, 0.3091], ["Si", 0.875, 0.875, 0.3091], ["Si", 0.0, 0.0, 0.2649], ["Si", 0.25, 0.25, 0.2649], ["Si", 0.0, 0.5, 0.2649], ["Si", 0.25, 0.75, 0.2649], ["Si", 0.5, 0.0, 0.2649], ["Si", 0.75, 0.25, 0.2649], ["Si", 0.5, 0.5, 0.2649], ["Si", 0.75, 0.75, 0.2649], ["Si", 0.125, 0.375, 0.2208], ["Si", 0.375, 0.125, 0.2208], ["Si", 0.125, 0.875, 0.2208], ["Si", 0.375, 0.625, 0.2208], ["Si", 0.625, 0.375, 0.2208], ["Si", 0.875, 0.125, 0.2208], ["Si", 0.625, 0.875, 0.2208], ["Si", 0.875, 0.625, 0.2208], ["Si", 0.0, 0.25, 0.1766], ["Si", 0.25, 0.0, 0.1766], ["Si", 0.0, 0.75, 0.1766], ["Si", 0.25, 0.5, 0.1766], ["Si", 0.5, 0.25, 0.1766], ["Si", 0.75, 0.0, 0.1766], ["Si", 0.5, 0.75, 0.1766], ["Si", 0.75, 0.5, 0.1766], ["Si", 0.125, 0.125, 0.1325], ["Si", 0.375, 0.375, 0.1325], ["Si", 0.125, 0.625, 0.1325], ["Si", 0.375, 0.875, 0.1325], ["Si", 0.625, 0.125, 0.1325], ["Si", 0.875, 0.375, 0.1325], ["Si", 0.625, 0.625, 0.1325], ["Si", 0.875, 0.875, 0.1325], ["Si", 0.0034, 0.0005, 0.091], ["Si", 0.2478, 0.2549, 0.0865], ["Si", 0.001, 0.4989, 0.0884], ["Si", 0.256, 0.7458, 0.0903], ["Si", 0.5054, 0.9997, 0.0875], ["Si", 0.7437, 0.2494, 0.0865], ["Si", 0.4989, 0.5006, 0.0857], ["Si", 0.7507, 0.7451, 0.0882], ["Si", 0.1297, 0.3901, 0.0401], ["Si", 0.3716, 0.1219, 0.0449], ["Si", 0.1319, 0.8744, 0.0503], ["Si", 0.3747, 0.6299, 0.0409], ["Si", 0.6179, 0.3752, 0.0388], ["Si", 0.879, 0.1201, 0.0469], ["Si", 0.6389, 0.8764, 0.0427], ["Si", 0.8694, 0.6137, 0.0439], ["Si", 0.9816, 0.268, 0.0064], ["Si", 0.2708, 0.9707, 0.0033], ["Si", 0.0053, 0.7477, 0.0111], ["Si", 0.2152, 0.5561, 0.994], ["Si", 0.4748, 0.254, 0.9983], ["Si", 0.8099, 0.9576, 0.0016], ["Si", 0.4889, 0.7771, 0.0014], ["Si", 0.7743, 0.469, 0.9948], ["Ti", 0.3136, 0.0584, 0.7927], ["O", 0.9192, 0.8178, 0.6332], ["Ti", 0.641, 0.0774, 0.9284], ["O", 0.5492, 0.7355, 0.9548], ["Ti", 0.5898, 0.0019, 0.8444], ["O", 0.5479, 0.9522, 0.9069], ["O", 0.383, 0.8788, 0.9896], ["O", 0.667, 0.1862, 0.5803], ["O", 0.5851, 0.3671, 0.6733], ["O", 0.0536, 0.9709, 0.663], ["O", 0.062, 0.2782, 0.8158], ["Ti", 0.8031, 0.665, 0.7252], ["O", 0.113, 0.1212, 0.4549], ["Ti", 0.9874, 0.6685, 0.6323], ["O", 0.2882, 0.2354, 0.7859], ["O", 0.0254, 0.5142, 0.491], ["O", 0.1335, 0.4146, 0.5765], ["O", 0.0969, 0.6997, 0.8624], ["Ti", 0.2578, 0.3641, 0.6113], ["O", 0.6316, 0.263, 0.7484], ["O", 0.1047, 0.6598, 0.9826], ["Ti", 0.0182, 0.3457, 0.8669], ["O", 0.4352, 0.7399, 0.7046], ["O", 0.2097, 0.9874, 0.5825], ["Ti", 0.9745, 0.6184, 0.8269], ["O", 0.3797, 0.4373, 0.5645], ["Sm", 0.4553, 0.5044, 0.7167], ["O", 0.3639, 0.3174, 0.9703], ["O", 0.9444, 0.5877, 0.5824], ["O", 0.556, 0.0184, 0.4798], ["O", 0.4865, 0.4769, 0.7893], ["O", 0.2131, 0.1997, 0.8996], ["O", 0.3185, 0.2158, 0.5922], ["O", 0.7977, 0.6591, 0.8523], ["O", 0.6537, 0.4072, 0.8585], ["O", 0.1577, 0.0668, 0.7454], ["O", 0.8383, 0.6112, 0.6659], ["O", 0.914, 0.9904, 0.476], ["O", 0.4586, 0.4607, 0.479], ["Ti", 0.3903, 0.348, 0.5137], ["O", 0.392, 0.2696, 0.7097], ["O", 0.1308, 0.7576, 0.6016], ["O", 0.966, 0.9091, 0.5565], ["O", 0.3299, 0.5598, 0.8497], ["Ti", 0.7276, 0.5249, 0.8856], ["O", 0.5135, 0.1188, 0.6429], ["O", 0.6859, 0.542, 0.7195], ["O", 0.0345, 0.967, 0.8892], ["O", 0.9516, 0.1983, 0.8883], ["Ti", 0.3497, 0.0624, 0.6119], ["O", 0.7027, 0.7433, 0.7702], ["O", 0.4741, 0.9861, 0.5775], ["O", 0.5636, 0.6019, 0.6519], ["Ti", 0.2337, 0.208, 0.7027], ["O", 0.1692, 0.7459, 0.7529], ["O", 0.0913, 0.286, 0.7374], ["O", 0.912, 0.8509, 0.9878], ["O", 0.7869, 0.0264, 0.6351], ["Ti", 0.7609, 0.7973, 0.8229], ["O", 0.3408, 0.8649, 0.6379], ["O", 0.1479, 0.4298, 0.8891], ["O", 0.2703, 0.5305, 0.9443], ["O", 0.2214, 0.9397, 0.8222], ["Ti", 0.1116, 0.6048, 0.739], ["Ti", 0.1044, 0.0974, 0.9241], ["Sm", 0.2386, 0.8896, 0.7037], ["Sm", 0.5837, 0.8849, 0.7301], ["O", 0.7418, 0.5143, 0.9452], ["O", 0.651, 0.0714, 0.7068], ["O", 0.9323, 0.6136, 0.7578], ["Ti", 0.2912, 0.3452, 0.9163], ["O", 0.8948, 0.0923, 0.7257], ["O", 0.2317, 0.7322, 0.4951], ["Ti", 0.5475, 0.2196, 0.6949], ["O", 0.6591, 0.0072, 0.7874], ["O", 0.9987, 0.0242, 0.8109], ["O", 0.6812, 0.1314, 0.8741], ["O", 0.5926, 0.877, 0.6495], ["O", 0.2042, 0.0047, 0.9577], ["O", 0.563, 0.1809, 0.9639], ["O", 0.3762, 0.8793, 0.4581], ["O", 0.7289, 0.2045, 0.4842], ["Ti", 0.6251, 0.0257, 0.6106], ["Ti", 0.5084, 0.7686, 0.8985], ["O", 0.3902, 0.9794, 0.7489], ["O", 0.9091, 0.4745, 0.8619], ["Ti", 0.8399, 0.909, 0.5194], ["Ti", 0.6255, 0.1212, 0.5186], ["Ti", 0.48, 0.5255, 0.6026], ["O", 0.7843, 0.7734, 0.4896], ["O", 0.4966, 0.229, 0.5198], ["Ti", 0.7504, 0.3313, 0.5883], ["O", 0.8722, 0.3715, 0.4523], ["O", 0.2799, 0.0791, 0.6691], ["Ti", 0.998, 0.4667, 0.5476], ["O", 0.2437, 0.4848, 0.7409], ["O", 0.8763, 0.3535, 0.5506], ["O", 0.0834, 0.6299, 0.6804], ["O", 0.3454, 0.7533, 0.899], ["O", 0.4104, 0.3502, 0.8787], ["O", 0.3625, 0.4748, 0.6434], ["O", 0.6428, 0.4631, 0.5922], ["Ti", 0.065, 0.9101, 0.6039], ["O", 0.5874, 0.8253, 0.8421], ["O", 0.8436, 0.1831, 0.8016], ["O", 0.803, 0.8372, 0.7069], ["Ti", 0.0754, 0.884, 0.8409], ["Ti", 0.2385, 0.6209, 0.8889], ["Ti", 0.8814, 0.9556, 0.6746], ["Ti", 0.4735, 0.7649, 0.6461], ["Ti", 0.4914, 0.4729, 0.845], ["O", 0.2562, 0.2879, 0.4862], ["Ti", 0.8757, 0.0885, 0.8495], ["O", 0.0441, 0.1928, 0.9669], ["O", 0.7751, 0.0165, 0.9543], ["O", 0.4414, 0.6848, 0.5883], ["Ti", 0.7085, 0.4962, 0.6599], ["O", 0.623, 0.6235, 0.456], ["O", 0.9426, 0.7906, 0.8124], ["Sm", 0.3046, 0.8127, 0.556], ["O", 0.0899, 0.5171, 0.8015], ["O", 0.4431, 0.0638, 0.831], ["O", 0.5682, 0.6093, 0.8796], ["O", 0.8081, 0.3648, 0.6413], ["Ti", 0.012, 0.1442, 0.7651], ["O", 0.7918, 0.941, 0.8544], ["O", 0.8767, 0.3604, 0.9861], ["O", 0.1805, 0.3035, 0.6595], ["Ti", 0.7296, 0.1366, 0.7551], ["O", 0.7103, 0.9824, 0.5481], ["Ti", 0.1829, 0.3645, 0.7804]]}, "definitions": "The barrier for holes is the channel's valence edge less the insulator's, and that for electrons is the insulator's conduction edge less the channel's. By our own rule, the glass's valence edge passes over one filled level for every 20 anions, which in oxides usually puts it 0.2 to 0.7 eV under the highest, and with nitrogen can put it further. Its conduction edge passes over up to as many empty levels that are spread over fewer than ten atoms.", "run_times": ["r²SCAN and HSE06 on the channel's crystal in our DFT code (8 atoms): 26 s on 16 vCPUs (Intel Xeon).", "melt, quench and vibrations of the glass with PET-MAD, 6 runs (103 atoms): 820 to 1,685 s each on 4 vCPUs (AMD EPYC, Intel Xeon).", "r²SCAN relaxation of the glass in our DFT code, 6 runs (103 atoms): 212 to 670 s each on 16 vCPUs (AMD EPYC, Intel Xeon).", "levels of the glass in our DFT code, once with HSE06 and twice with dielectric-dependent PBE0, 6 runs (103 atoms): 325 to 711 s each on 16 vCPUs (AMD EPYC, Intel Xeon).", "melt and quench of the insulator on the channel with PET-MAD, 10 runs (219 atoms): 432 to 1,311 s each on 16 vCPUs (AMD EPYC, Intel Xeon).", "r²SCAN relaxation of the stack in our DFT code, 10 runs (219 atoms): 181 to 573 s each on 16 vCPUs (Intel Xeon)."]}